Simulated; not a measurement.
{"formula": "Cu2AuF6", "space_group": "P-1", "property": "band gap", "method": {"name": "HSE06, without phonons or spin–orbit coupling", "program": "dft", "known_error": "In our tests on 44 magnetic insulators of 3d metals, HSE06 missed the measured gap, mostly an edge of absorption, by 0.7 eV on average, and was usually too wide."}, "notes": ["The least direct gap is taken within one spin.", "HSE06's band edges were sought on its k-mesh, at points where the ground state's bands lie at or near their edges, and where its own levels pointed to a narrower gap. So a place that symmetry doesn't fix is usually taken from those bands, and is only rough.", "HSE06 can hold up moments and open a false gap in a compound of more than divalent copper that is really a metal.", "HSE06 with spin–orbit coupling isn't set up here for magnets.", "Spin–orbit coupling, which is left out, may change this gap.", "Coordinates of k are in the reciprocal axes of the conventional cell.", "The remaining notes are on the crystal's structure and ground state.", "Without a U, r²SCAN can turn an insulating oxide or halide with moments into a metal.", "r²SCAN can give a metal moments that are too large, or that the real one lacks, and can choose the wrong order."], "caution": "The crystal's structure or ground state is in some doubt; see the notes after the results.", "values": {"band_gap_eV": 0.67, "gap_type": "indirect", "valence_top_at": "zone-boundary point k = (0.5, 0.5, 0)", "conduction_bottom_at": "Γ", "least_direct_gap_eV": 0.75, "least_direct_gap_at": "near k = (0.01, 0.37, 0.42)", "band_gap_with_spin_orbit_eV": null, "sizes_of_the_largest_moments_within_atomic_spheres_μB": {"Cu": 0.78, "Au": 0.48}}, "structure": {"cell": {"a": 3.985, "b": 7.517, "c": 8.804, "alpha": 70.81, "beta": 78.45, "gamma": 81}, "sites": [["Cu", "2i", 0.0535, 0.0484, 0.2673], ["Cu", "2i", 0.4195, 0.2482, 0.4243], ["Au", "2i", 0.1807, 0.33, 0.8271], ["F", "2i", 0.0588, 0.7991, 0.5807], ["F", "2i", 0.1083, 0.2818, 0.0671], ["F", "2i", 0.1327, 0.8718, 0.1486], ["F", "2i", 0.2631, 0.3716, 0.5856], ["F", "2i", 0.4645, 0.9642, 0.682], ["F", "2i", 0.4966, 0.4736, 0.2176]], "relaxed_in": "r²SCAN", "starting_structure": "a calculated one from the Alexandria database"}, "ground_state": {"method": "r²SCAN", "program": "dft", "energy_above_hull_meV_per_atom": 139, "band_gap_eV": 0.0, "band_gap_with_spin_orbit_eV": 0.0, "magnetic_order": "ferromagnetic", "kind_of_order_is_decided_in_this_method": false}, "notes_on_the_results": {"notes": ["Both edges belong to the minority spin.", "The structure was relaxed as a metal's, since r²SCAN leaves it no gap.", "The remaining notes are on the crystal's structure and ground state.", "The crystal's relaxation moved far from the starting structure.", "The crystal's relaxation began in space group C2/c with 18 atoms in the primitive cell, and didn't keep that symmetry.", "The magnetic order is undecided, since an order that lay near or below parallel spins in rougher runs has no final run on this structure."]}, "run_times": {"this_property": ["HSE06 single point with band energies, 4 runs (18 atoms, 72 k-points, spin-polarised): from 2.8 min (bands at 7 k-points) to 4.5 min (bands at 15 k-points) on 16 vCPUs (AMD EPYC), summing to 14 min.", "PBEsol+U single point, 2 runs (18 atoms, 12 k-points, spin-polarised): 20 s each on 4 vCPUs (AMD EPYC).", "PBEsol+U search for the lowest filling of the orbitals (18 atoms, 12 k-points, spin-polarised, light settings): 65 s on 4 vCPUs (AMD EPYC).", "Together these used 3.9 vCPU-hours."]}}